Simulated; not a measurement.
{"formula": "LaMg2Al9", "space_group": "R-3m", "property": "electric field gradients and quadrupole couplings", "method": {"name": "r²SCAN", "program": "dft", "known_error": "In our tests on 74 crystals, 83 quadrupole couplings of various elements lay typically 10% from the measured ones, and within 25% four times in five, though small ones can be far off."}, "notes": ["The gradients are for atoms at rest. Vzz is the tensor's principal value of largest size. A coupling is the size of eQVzz/h, for the isotope's tabulated quadrupole moment Q (Stone, IAEA, INDC(NDS)-0833, 2021). A site's number counts its element's sites in the structure's order."], "caution": "Some of these results are doubtful; see the notes after them.", "structure": {"cell": {"a": 5.53, "c": 26.062}, "sites": [["La", "3a", 0, 0, 0], ["Mg", "6c", 0, 0, 0.1443], ["Al", "3b", 0, 0, 0.5], ["Al", "6c", 0, 0, 0.3349], ["Al", "18h", 0.1644, 0.8356, 0.2487]], "relaxed_in": "r²SCAN", "starting_structure": "a calculated one from the Alexandria database"}, "values": {"sites": {"La": {"Vzz_1e21_V_per_m2": 3.47, "asymmetry": 0.0, "isotope": "139La", "quadrupole_coupling_size_MHz": 17.3, "highest_NQR_line_MHz": 3.71}, "Mg": {"Vzz_1e21_V_per_m2": -0.23, "asymmetry": 0.0, "isotope": "25Mg", "quadrupole_coupling_size_MHz": 1.09, "highest_NQR_line_MHz": 0.326}, "Al1": {"Vzz_1e21_V_per_m2": -1.36, "asymmetry": 0.0, "Vzz_axis": "along c", "isotope": "27Al", "quadrupole_coupling_size_MHz": 4.81, "highest_NQR_line_MHz": 1.44}, "Al2": {"Vzz_1e21_V_per_m2": -0.41, "asymmetry": 0.0, "Vzz_axis": "along c", "isotope": "27Al", "quadrupole_coupling_size_MHz": 1.45, "highest_NQR_line_MHz": 0.436}, "Al3": {"Vzz_1e21_V_per_m2": -0.2, "asymmetry": 0.76, "Vzz_axis": "at 40° to its shortest bond (to Al)", "isotope": "27Al", "quadrupole_coupling_size_MHz": 0.692, "highest_NQR_line_MHz": 0.191}}}, "ground_state": {"method": "r²SCAN", "program": "dft", "energy_above_hull_meV_per_atom": 22, "magnetic_order": "none"}, "notes_on_the_results": {"notes": ["At Al3, a coarser mesh of k-points changes the gradient by 18%.", "By Löwdin's projections, Al1's p orbital along the axis of Vzz holds 0.76 electrons, and the two across it 0.92 each on average; Al2's p orbital along the axis of Vzz holds 0.67 electrons, and the two across it 0.70 each on average; Al3's p orbital along the axis of Vzz holds 0.69 electrons, and the two across it 0.84 each on average. These counts move charge from anions to cations, so they compare only between sites with like neighbours, and to about 0.03 electron. In our tests an imbalance of under 0.2 electron followed the gradient poorly.", "At La and Mg, a coarser mesh of k-points may change the gradient by up to a quarter, or by 0.04 × 10²¹ V/m² where it is small."]}, "run_times": {"this_property": ["r²SCAN single point with electric field gradients (12 atoms, 864 k-points): 8 s on 16 vCPUs (AMD EPYC).", "r²SCAN single point with electric field gradients (12 atoms, 500 k-points): 13 s on 4 vCPUs (AMD EPYC).", "r²SCAN single point (12 atoms, 500 k-points): 18 s on 4 vCPUs (AMD EPYC).", "Together these used 4.2 vCPU-minutes."]}}